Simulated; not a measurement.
{"formula": "K2Li2NpS4", "space_group": "C2/m", "property": "magnetic ground state among collinear orders", "method": {"name": "r²SCAN", "program": "dft", "known_error": "On compounds of Ce, Yb and the actinides in our tests, it told rightly whether a magnet has a net moment or is an antiferromagnet in 29 of 41, and gave moments to 30 of 43 that have no magnetic order."}, "notes": ["The moments are spins alone, and a site's is that within a sphere whose radius is about 0.4 of its atom's shortest bond.", "A label such as S1 counts that element's sites, in the structure's order.", "A partly filled 5f shell has several states in r²SCAN, and a calculation can end in one that is up to 0.1 eV per atom above the lowest, with another gap and another ranking of the magnetic orders.", "The moments on neptunium are the spins alone, without the orbital moment, which opposes the spin and is usually as large or larger. The real moments on neptunium, and their order, may be quite different, or they may vanish.", "r²SCAN puts the filled 5f levels of neptunium too high and the empty ones too low, so the real gap may be much wider than r²SCAN's."], "caution": "Some of these results are doubtful; see the notes after them.", "structure": {"cell": {"a": 14.724, "b": 4.074, "c": 7.466, "beta": 110.46}, "sites": [["K", "4i", 0.1382, 0, 0.5622], ["Li", "4i", 0.3169, 0, 0.0109], ["Np", "2a", 0, 0, 0], ["S", "4i", 0.195, 0, 0.1689], ["S", "4i", 0.4824, 0, 0.2307]], "relaxed_in": "r²SCAN", "starting_structure": "a calculated one from the Alexandria database"}, "values": {"magnetic_order": "ferromagnetic", "kind_of_order_is_decided_in_this_method": false, "net_moment_μB_per_formula_unit": 3.0, "magnetisation_T": 0.17, "site_moments_μB": {"Np": 2.95, "S1": -0.03, "S2": -0.05}, "list_of_orders": [{"order": "spins opposed in none of the Np–Np pairs at 4.07 Å, all at 7.47 Å and half at 7.64 Å", "energy_meV_per_magnetic_atom": -0.1}, {"order": "spins opposed in none of the Np–Np pairs at 4.07 Å, all at 7.47 Å and none at 7.64 Å", "energy_meV_per_magnetic_atom": -0.1}, {"order": "spins opposed in none of the Np–Np pairs at 4.07 Å, half at 7.47 Å and none at 7.64 Å", "energy_meV_per_magnetic_atom": -0.1}, {"order": "spins opposed in none of the Np–Np pairs at 4.07 Å, half at 7.47 Å and half at 7.64 Å", "energy_meV_per_magnetic_atom": 0.0}, {"order": "parallel spins", "energy_meV_per_magnetic_atom": 0}, {"order": "spins opposed in all of the Np–Np pairs at 4.07 Å, all at 7.47 Å and half at 7.64 Å", "energy_meV_per_magnetic_atom": 7.7}]}, "ground_state": {"method": "r²SCAN", "program": "dft", "energy_above_hull_meV_per_atom": null}, "notes_on_the_results": {"notes": ["By their coarse meshes of k-points, the list's energies can be several meV off.", "The magnetic order is undecided, since the lowest states are too close to rank with confidence. One of them has opposed spins and no net moment, and the values are for another.", "This is the lowest state found from 11 collinear starts. The list's distances and energies, per Np, are from rougher runs with fewer k-points, on the structure relaxed from parallel spins. With the full k-points, and relaxed only where that promised a gain, the best other state lies within 0.1 meV per Np of it. In the rougher runs, an opposed order at 0.0 meV per Np has a gap in r²SCAN that is 0.06 eV wider than parallel spins'. The list leaves out further states.", "The gap can differ in other magnetic orders that lie close in energy.", "The f electrons can settle in several states here, and a plain start needn't reach the lowest. So after a first relaxation and search of the magnetic orders, the DFT code searched for it, on coarse settings and with no symmetry imposed. The r²SCAN structure and order were then found again, starting from that search's orbitals. A lower state may still exist, as in a larger cell. The starts and orders that this record tells of are the second search's. Each search of the orbitals was also tried with a negligible U, of 10⁻⁶ eV, which can change where it ends. The crystal isn't compared with competing phases, since their orbitals weren't searched in that way. The ground state wasn't run with spin–orbit coupling."]}}